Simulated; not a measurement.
{"formula": "NbV3Ru2", "space_group": "Cmmm", "property": "relaxed structure and formation energy", "method": {"name": "r²SCAN", "program": "dft", "known_error": "On alloys and other crystals with few anions or none in our tests, it missed measured formation enthalpies by 0.05 eV per atom and volumes by 1.5% on average. Its competing phases and elements may have used any of our builds. Put on one zero, their energies agreed within 0.13 meV per atom in nine of ten, but about one magnetic run in fifty ended in another state."}, "notes": ["A learned potential took the relaxation's first steps, and DFT finished it. No distortion of lower symmetry was looked for, except any that an order of spins or orbitals brings, so the crystal may be unstable against one.", "The hull is built from a list of measured and predicted phases of these elements, in the same method. Most of those were relaxed by a learned potential and then loosely by DFT, which in a few left the potential's cell as it was.", "In our tests the cohesive energies of 22 transition metals missed by 0.4 eV per atom on average, and a compound carries its elements' errors in proportion.", "The states at the Fermi level are averaged over about 0.1 eV.", "A label such as V1 counts that element's sites, in the structure's order.", "The formation energy is relative to bcc Nb, bcc V and hcp Ru.", "Our list of phases has no other structure of this formula, so none was compared."], "structure": {"cell": {"a": 4.29, "b": 12.955, "c": 3.017}, "sites": [["Nb", "2a", 0, 0, 0], ["V", "2c", 0.5, 0, 0.5], ["V", "4j", 0, 0.1688, 0.5], ["Ru", "4i", 0, 0.3303, 0]], "relaxed_in": "r²SCAN", "before_relaxation": {"source": "a calculated one from the Alexandria database", "space_group": "Cmmm", "cell": {"a": 4.325, "b": 13.039, "c": 3.04}, "sites": [["Nb", "2a", 0, 0, 0], ["V", "2c", 0.5, 0, 0.5], ["V", "4j", 0, 0.1685, 0.5], ["Ru", "4i", 0, 0.3305, 0]]}}, "values": {"formation_energy_eV_per_atom": -0.291, "energy_above_hull_meV_per_atom": 58, "cohesive_energy_eV_per_atom": 5.8, "band_gap_eV": 0.0, "states_at_fermi_level_per_eV_per_atom": 0.55, "unenhanced_sommerfeld_coefficient_mJ_per_K2_per_mol_of_atoms": 1.29, "density_g_per_cm3": 8.87, "volume_Å3_per_atom": 13.97, "magnetic_order": "none", "dimensions_of_bonding": 3, "is_polar": false, "nearest_neighbours_Å": {"V–Ru": 2.58, "Nb–V": 2.62}, "neighbours": {"Nb": "8 V (4 at 2.62 and 4 at 2.66 Å), 2 Nb at 3.02 Å and 4 Ru at 3.07 Å", "V1": "4 Nb at 2.62 Å, 4 Ru at 2.67 Å and 6 V (2 at 3.02 and 4 at 3.06 Å)", "V2": "6 Ru (2 at 2.58 and 4 at 2.62 Å), 2 Nb at 2.66 Å and 6 V (2 at 3.01, 2 at 3.02 and 2 at 3.06 Å)", "Ru": "8 V (2 at 2.58, 4 at 2.62 and 2 at 2.67 Å), 4 Ru (2 at 2.99 and 2 at 3.02 Å) and 2 Nb at 3.07 Å"}, "lowest_mixture_of_other_formulas": [{"formula": "V2Ru", "space_group": "I4/mmm", "share_of_atoms": 0.75, "formation_energy_eV_per_atom": -0.374, "structure_is_from": "OQMD"}, {"formula": "Nb2Ru", "space_group": "P-3m1", "share_of_atoms": 0.25, "formation_energy_eV_per_atom": -0.275, "structure_is_from": "OQMD"}], "energy_above_that_mixture_meV_per_atom": 58}, "notes_on_the_results": {"notes": ["No lower state came from starting with parallel or opposed spins."]}, "run_times": {"relaxation_and_ground_state": ["The learned potential PET-OMat, first guess at the structure, which DFT may not use (6 atoms): 11 s on 4 vCPUs (AMD EPYC).", "r²SCAN single point, 16 runs: from 10 s (6 atoms, 384 k-points, light settings) to 32 s (12 atoms, 192 k-points, spin-polarised, light settings) on 4 vCPUs (AMD EPYC), summing to 6.0 min.", "r²SCAN single point (12 atoms, 192 k-points, spin-polarised, light settings): 11 s on 16 vCPUs (AMD EPYC).", "r²SCAN relaxation (6 atoms, 432 k-points, 5 steps): 19 s on 4 vCPUs (AMD EPYC).", "r²SCAN relaxation (6 atoms, 1,080 k-points, 4 steps): 10 s on 16 vCPUs (AMD EPYC).", "r²SCAN single point with band energies (6 atoms, 486 k-points, bands at 406 k-points): 9 s on 16 vCPUs (AMD EPYC).", "Together these used 34 vCPU-minutes."]}}